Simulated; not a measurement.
{"material": "amorphous Nb₀.₅Zr₀.₅O₁.₃₇N₀.₅₉ on monolayer WSe₂", "family": "amorphous insulators on monolayer channels", "design": {"channel": "WSe2", "host": "Nb", "guest": "Zr", "share": 0.5, "nitrogen": 0.3}, "what": "band alignment of amorphous Nb₀.₅Zr₀.₅O₁.₃₇N₀.₅₉ and monolayer WSe₂, as the mean of 16 stacks", "method": "A stack is periodic, with one perfect trigonal prismatic sheet of 12 formula units between the two faces of a film of the insulator. The film was melted and quenched alone by the learned potential PET-MAD, with every mass set to 25 u, and four hydrogens on each face, which extra anions balance (two H₂O in an oxide). Restraints kept it within 21 Å, the anions apart, and each hydrogen on an anion near its face. That potential, with D3's dispersion, laid the sheet on the film and set the stack's height. Then r²SCAN+rVV10 relaxed its atoms for up to about eight steps at Γ, and r²SCAN at one other k-point lined up the sheet and the film's middle by the potentials at their atoms. The insulator's edges are medians over 6 cells of the glass alone, which PET-MAD quenched and r²SCAN relaxed. They are from PBE0 with 1/ε∞ of exact exchange, in one snapshot of PET-MAD's zero-point and 300 K vibrations. The sheet is cut from the 2H crystal, as r²SCAN+rVV10 relaxes that. Its edges are the free sheet's in HSE06, each moved as spin–orbit coupling moves r²SCAN's. The code is our DFT code, but for the crystal, the spin–orbit shifts and the glass's ε∞, which are VASP's. The optical permittivity is from r²SCAN in VASP.", "check_against_measurements": {"summary": "This method failed its check, against 20 barriers for holes by photoemission on MoS₂ and WS₂ of one or more layers. A change of insulator was 1.31 eV off (root mean square), where 0.5 was allowed and predicting no change gives 1.28. The values were 1.0 eV off, and the worst, one each of TiO₂ and ZnO, 2.5 eV. Three changes of channel on silica were 0.95 eV off, against 0.57. Six conduction edges by internal photoemission were from 0.4 eV too low to 1.4 eV too high. These figures are from before hydrogen was tethered to the anions in the melt. The channel's gap, which the barrier for electrons subtracts, is unchecked, as are the density, the permittivity and the bonds.", "properties": {}}, "caveats": ["The barriers rest on the dipoles of the film's faces, which the potential and the assumed amount of hydrogen set, and the standard errors leave that out. The potential feels no long-range field, and nothing keeps a film unpolarised. So a stack's barriers are for the film's middle, between faces whose own can differ by 2 eV. An insulator that is grown on a sheet may meet it quite differently, and its screening of the sheet's gap isn't included.", "A stack has a gap if r²SCAN gives it over 0.3 eV at its one k-point. The others are averaged in, and the mean is unsound if they are the majority.", "By our own rule, a cell is partly crystallised if its cations' strongest Bragg peak is over half a perfect crystal's. Glassy ones have 0.15 to 0.4 of it, and some lie between.", "The hybrid's gaps of these glasses can miss those of real films by about 2 eV either way. Silica's is 9.9 eV against a measured 8.9 (Afanas'ev and Stesmans, 2000).", "The quick quench leaves defects in some films, such as molecules of water, or silicon with under four anions."], "percent_of_stacks_with_a_gap": 100.0, "channel_gap_ev": 1.763, "values": {"electron_barrier_ev": -0.256, "hole_barrier_ev": 1.893, "insulator_gap_ev": 3.399}, "standard_errors_of_sampling": {"electron_barrier_ev": 0.112, "hole_barrier_ev": 0.095, "insulator_gap_ev": 0.084}, "standard_deviation_between_stacks_ev": 0.284, "with_the_glass_edges_from": {"r2scan": {"electron_barrier_ev": -0.552, "hole_barrier_ev": 1.423}, "hse06": {"electron_barrier_ev": -0.268, "hole_barrier_ev": 1.939}, "dielectric_dependent_pbe0_at_rest": {"electron_barrier_ev": -0.129, "hole_barrier_ev": 1.988}}, "partly_crystallised_but_counted_with_the_rest": {"stacks": "1 of 16", "cells_of_the_glass": "0 of 6"}, "estimate_for_four_sheets": {"how": "No such stack was calculated. Four free sheets' edges are placed by the potentials at their outermost sheet's atoms, in the monolayer's line-up. They are from a 6×6 k-mesh, which can widen the gap by about 0.1 eV.", "electron_barrier_ev": -0.14, "hole_barrier_ev": 1.95, "channel_gap_ev": 1.59}, "definitions": "The barrier for holes is the channel's valence edge less the insulator's, and that for electrons is the insulator's conduction edge less the channel's. By our own rule, the glass's valence edge passes over one filled level for every 20 anions, which in oxides usually puts it 0.2 to 0.7 eV under the highest, and with nitrogen can put it further. Its conduction edge passes over up to as many empty levels that are spread over fewer than ten atoms.", "run_times": ["r²SCAN and HSE06 on the channel in our DFT code, 2 runs (3 to 12 atoms): 24 to 45 s each on 16 vCPUs (AMD EPYC, Intel Xeon).", "melt, quench and vibrations of the glass with PET-MAD, 6 runs (101 atoms): 1,471 to 3,587 s each on 4 vCPUs (AMD EPYC).", "r²SCAN relaxation of the glass in our DFT code, 6 runs (101 atoms): 143 to 1,300 s each on 16 vCPUs (AMD EPYC, Intel Xeon).", "levels of the glass in our DFT code, once with HSE06 and twice with dielectric-dependent PBE0, 6 runs (101 atoms): 214 to 503 s each on 16 vCPUs (AMD EPYC, Intel Xeon).", "melt and quench of the film with PET-MAD, 16 runs (130 atoms): 1,926 to 2,687 s each on 4 vCPUs (AMD EPYC).", "relaxation of the sheet on the film with PET-MAD and D3, 16 runs (166 atoms): 415 to 777 s each on 4 vCPUs (AMD EPYC).", "r²SCAN+rVV10 relaxation of the stack in our DFT code, 16 runs (166 atoms): 71 to 178 s each on 16 vCPUs (AMD EPYC, Intel Xeon)."]}